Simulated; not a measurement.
{"property": "segregation of a dopant, solute or vacancy to a planar fault", "host": "Au", "host_structure": "fcc", "fault": "coherent twin boundary on (1 1 1)", "guest": "Sn on a site of Au", "series": ["Guests on sites of Au at the coherent twin boundary on (1 1 1) in fcc Au"], "definition": "A segregation energy is that of the cell with the guest at a site, less that with it at the reference, 7.2 Å from the fault's middle. A negative one means that the fault binds the guest.", "method": "r²SCAN in VASP 6.6.1, with plane waves and PAW, in a fixed periodic cell of 168 sites, in which the faults lie 17 Å apart and the guest 10.1 Å from its images. The learned potential PET-MAD, which knows no charge, relaxed 12 starts, with the guest or its neighbours pushed off each site. r²SCAN relaxed every atom, from each ideal site, with no shake to break a start's symmetry. It took the PAW files Au and Sn_d, and our own optimiser moved the atoms. Any Bader charges are critic2's, on VASP's grid, and any moments are within the PAW spheres. The plane waves had a cutoff of 350 eV, with Gaussian smearing of 0.2 eV, and energies are taken to zero width. It was relaxed on 4×4×1 k-points, and its energy is on 6×6×2. Each final structure was run with and without spin, on the coarser mesh, and the lower state kept. PBEsol and RPBE repeated the main sites as single points on r²SCAN's structures, at 350 and 350 eV. The structures were scaled by 0.989 for PBEsol and 1.017 for RPBE, which brings the pure host to that functional's own volume. There is no spin–orbit coupling, and no vibration or temperature. Neighbours are listed out to 3.56 Å, or to 1.22 times the nearest one's distance if that is more. The clean fault's and the perfect crystal's values are from smaller cells, with their own meshes and cutoffs.", "known_errors": "No segregation energy has been checked directly. The changes that they imply in an intrinsic fault's energy missed their check against four measured alloys of Cu and Ag, with 5 to 10% of solute: all fell, as measured, but the median error was 75% (8 mJ/m²), and the three of Cu fell too far. Wider or longer cells, or denser k-meshes, moved the energies of ten substitutional solutes in nonmagnetic elemental metals by 0.005 eV (5%) on average, and at most by 0.02. Larger cells weren't tried in compounds. A search with three times the starts and no symmetry changed one of 13 cases drawn at random, none of them an interstitial, by over 0.01 eV. That was Ni in TiN, by 0.06, which can leave its site in several directions. A metal's expansion is an estimate, corrected by the finer mesh's stress and a guessed stiffness, and can differ by 0.05 Å from its relaxed structure's. Any checks and tests that are quoted were made in another program, our DFT code, on like cells. On six nonmagnetic solutes in metals, the two programs' segregation energies differed on average by 0.005 eV (6%) in r²SCAN, and 0.006 (9%) in PBEsol and RPBE.", "segregation_energy_on_the_site_nearest_the_fault's_middle_eV": {"r2SCAN": -0.047, "PBEsol": -0.063, "RPBE": -0.039}, "agreement": "The methods agree on the sign. They span 0.024, or 48% of their mean size.", "sites": [{"height_ang": 0.0, "segregation_energy_eV": {"r2SCAN": -0.047, "PBEsol": -0.063, "RPBE": -0.039}, "r2SCAN": {"without_the_guest": {"stacking": "hexagonal", "neighbours_ang": "6 Au at 2.918, 6 Au at 2.928"}, "neighbours_ang": "6 Au at 2.941, 6 Au at 2.957", "move_off_the_site_ang": 0.0, "bader_charge_e": 0.9, "segregation_on_the_coarser_mesh_eV": -0.056}}, {"height_ang": -2.39, "segregation_energy_eV": {"r2SCAN": -0.032, "PBEsol": -0.049, "RPBE": -0.026}, "r2SCAN": {"without_the_guest": {"stacking": "cubic", "neighbours_ang": "9 Au at 2.918, 3 Au at 2.928"}, "neighbours_ang": "6 Au at 2.940, 3 Au at 2.955, 3 Au at 2.960", "move_off_the_site_ang": 0.01, "bader_charge_e": 0.9, "segregation_on_the_coarser_mesh_eV": -0.026}}, {"height_ang": -4.78, "segregation_energy_eV": {"r2SCAN": -0.003}, "r2SCAN": {"without_the_guest": {"stacking": "cubic", "neighbours_ang": "12 Au at 2.918"}, "neighbours_ang": "6 Au at 2.939, 6 Au at 2.953", "move_off_the_site_ang": 0.0, "bader_charge_e": 0.9, "segregation_on_the_coarser_mesh_eV": -0.004}}, {"height_ang": -7.16, "role": "the reference", "stands_at_eV": 0.0, "r2SCAN": {"without_the_guest": {"stacking": "cubic", "neighbours_ang": "12 Au at 2.918"}, "neighbours_ang": "6 Au at 2.939, 6 Au at 2.954", "move_off_the_site_ang": 0.0, "bader_charge_e": 0.9}}], "change_in_the_fault's_energy_for_each_percent_of_those_sites_mJ_per_m2": {"about": "It's an estimate for dilute guests spread at random, with no segregation. One part sums the energies on the 3 atomic planes of Au nearest the fault, and is uncertain by about 0.3, from the reference alone. The other is from the clean fault's energies in our DFT code under biaxial strains of ±2%, as each per cent changes the lattice by +0.097%, taken as alike along all axes.", "r2SCAN": -1.6, "its_parts": {"from_the_sites": -2.4, "from_the_lattice": 0.8}}, "relaxation_volume_at_the_reference_from_the_cell's_pressure_r2SCAN_ang3": 5.1, "clean_fault_r2SCAN": {"energy_mJ_per_m2": 14.7, "expansion_along_the_normal_ang": 0.02, "volume_for_each_site_ang3": 17.6}, "perfect_crystal_r2SCAN": {"space_group": "Fm-3m (225)", "unstrained_cell_to_which_the_indices_refer": {"a_ang": 4.127, "b_ang": 4.127, "c_ang": 4.127, "alpha": 90.0, "beta": 90.0, "gamma": 90.0}, "bulk_modulus_at_fixed_shape_and_sites_GPa": 155}, "structures_r2SCAN": {"about": "The atoms are those nearest the guest, in Å from it, with z along the fault's normal.", "cell_ang": [[8.754, -5.054, 0.0], [0.0, 10.108, 0.0], [0.0, 0.0, 33.417]], "at_a_height_of_0.0_ang": ["Sn 0.000 0.000 0.000", "Au 1.477 2.543 0.000", "Au 2.941 0.008 0.000", "Au -1.463 -2.551 0.000", "Au 1.463 -2.551 0.000", "Au -2.941 0.008 0.000", "Au -1.477 2.543 0.000", "Au 1.470 0.849 -2.421", "Au 1.470 0.849 2.421", "Au 0.000 -1.697 -2.421", "Au 0.000 -1.697 2.421", "Au -1.470 0.849 -2.421", "Au -1.470 0.849 2.421", "Au -2.916 -1.684 -2.407", "Au -2.916 -1.684 2.407", "Au 2.916 -1.684 -2.407", "Au 2.916 -1.684 2.407", "Au 0.000 3.368 -2.407", "Au 0.000 3.368 2.407", "Au -4.368 -2.522 0.000", "Au 0.000 5.044 0.000", "Au 4.368 -2.522 0.000", "Au 1.458 -4.220 -2.410", "Au 1.458 -4.220 2.410", "Au -2.926 3.373 -2.410", "Au -2.926 3.373 2.410", "Au -1.459 -0.842 -4.799", "Au -1.459 -0.842 4.799", "Au 1.459 -0.842 -4.799", "Au 1.459 -0.842 4.799"], "at_the_reference": ["Sn 0.000 0.000 0.000", "Au 1.470 2.546 -0.001", "Au 2.939 0.000 -0.001", "Au -1.470 -2.546 -0.001", "Au 1.470 -2.546 -0.001", "Au -2.939 0.000 -0.001", "Au -1.470 2.546 -0.001", "Au -1.471 -0.849 2.415", "Au 1.471 -0.849 2.415", "Au 0.000 1.699 2.415", "Au 1.471 0.849 -2.417", "Au 0.000 -1.698 -2.417", "Au -1.471 0.849 -2.417", "Au 2.922 1.687 2.400", "Au 0.000 -3.374 2.400", "Au -2.922 1.687 2.400", "Au -2.922 -1.687 -2.403", "Au 2.922 -1.687 -2.403", "Au 0.000 3.374 -2.403", "Au 4.377 2.527 -0.002", "Au 0.000 -5.054 -0.002", "Au -4.377 2.527 -0.002", "Au 2.922 -3.372 2.396", "Au -1.460 4.217 2.396", "Au 1.459 -4.216 -2.398", "Au -2.922 3.372 -2.398", "Au 1.460 0.843 4.788", "Au 0.000 -1.685 4.788", "Au -1.460 0.843 4.788", "Au -1.460 -0.843 -4.791"]}, "run_times": ["r²SCAN relaxation of the perfect crystal, in VASP (1 atoms): 424 s on 16 vCPUs (AMD EPYC).", "r²SCAN relaxation of a fault, with single points of it and of the perfect crystal, in VASP (14 atoms): 2,223 s on 32 vCPUs (AMD EPYC).", "a search of a guest's sites and forms on the learned potential PET-MAD (168 atoms): 53 s on 16 vCPUs (AMD EPYC).", "r²SCAN runs of the wide cell without a guest, in VASP, 2 runs (168 atoms): 5,938 to 20,557 s each on 32 vCPUs (AMD EPYC).", "r²SCAN relaxation and single point of a guest at one site, in VASP, 4 runs (168 atoms): 12,390 to 15,644 s each on 32 vCPUs (AMD EPYC, Intel Xeon).", "PBEsol search for the perfect crystal's volume, in VASP (1 atoms): 59 s on 16 vCPUs (Intel Xeon).", "PBEsol single points on r²SCAN's structures, in VASP, 3 runs (168 atoms): 5,507 to 7,314 s each on 32 vCPUs (AMD EPYC, Intel Xeon).", "RPBE search for the perfect crystal's volume, in VASP (1 atoms): 77 s on 16 vCPUs (Intel Xeon).", "RPBE single points on r²SCAN's structures, in VASP, 3 runs (168 atoms): 6,738 to 9,581 s each on 32 vCPUs (AMD EPYC)."]}